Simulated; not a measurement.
{"formula": "NiMnTeO6", "space_group": "P4_2nm", "property": "band gap", "method": {"name": "HSE06, without phonons or spin–orbit coupling, but for the values that name the coupling", "program": "dft", "known_error": "In our tests on 44 magnetic insulators of 3d metals, HSE06 missed the measured gap, mostly an edge of absorption, by 0.7 eV on average, and was usually too wide."}, "notes": ["The least direct gap is taken within one spin.", "That is with the moments along c, and is only an estimate, since a magnet's band edges may be other states in the two methods.", "The remaining notes are on the crystal's structure and ground state.", "r²SCAN+U can choose the wrong magnetic order, or give one to a crystal that really has none."], "values": {"band_gap_eV": 1.65, "gap_type": "indirect", "valence_top_at": "X", "conduction_bottom_at": "A", "least_direct_gap_eV": 1.81, "least_direct_gap_at": "A", "band_gap_with_spin_orbit_eV": 1.65, "sizes_of_the_largest_moments_within_atomic_spheres_μB": {"Mn": 2.73, "Ni": 1.69}}, "structure": {"cell": {"a": 4.544, "c": 8.961}, "sites": [["Ni", "2a", 0, 0, 0], ["Mn", "2a", 0, 0, 0.3309], ["Te", "2a", 0, 0, 0.6673], ["O", "4c", 0.1871, 0.1871, 0.4976], ["O", "4c", 0.1989, 0.1989, 0.1727], ["O", "4c", 0.201, 0.201, 0.8269]], "relaxed_in": "r²SCAN+U (U = 2.4 eV on Ni and 1.7 eV on Mn)", "starting_structure": "a calculated one from the Alexandria database"}, "ground_state": {"method": "r²SCAN+U", "program": "dft", "energy_above_hull_meV_per_atom": 0, "band_gap_eV": 0.81, "band_gap_with_spin_orbit_eV": 0.81, "magnetic_order": "ferromagnetic"}, "notes_on_the_results": {"notes": ["Both edges belong to the majority spin.", "Spin–orbit coupling doesn't change the gap in r²SCAN+U on this structure, and so is taken not to change HSE06's."]}, "run_times": {"this_property": ["HSE06 single point with band energies (18 atoms, 75 k-points, bands at 3 k-points, spin-polarised): 1.8 min on 16 vCPUs (AMD EPYC)."]}}